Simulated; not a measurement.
{"formula": "Ba2TiGe2O8", "space_group": "P4bm", "property": "relaxed structure and ground state", "method": {"name": "B3LYP", "program": "dft", "in_general": "The crystal is relaxed with density functional theory in a plane-wave PAW code, using B3LYP, a hybrid functional that was fitted to molecules, with a fifth of exact exchange, with spin. DFT starts from a learned potential's guess (PET-MAD or PET-OMat) where that lies near the starting structure, and from the starting structure too where the guess goes far. A few collinear magnetic orders are tried wherever a moment survives, and the relaxation keeps the starting symmetry unless such an order lowers it. All this is at 0 K, for perfectly ordered crystals, without zero-point energy, spin–orbit coupling, a Hubbard U or long-range dispersion forces. Here r²SCAN relaxes each crystal first and searches its magnetic orders. B3LYP then relaxes it again on a coarser k-mesh, and its energy is corrected to the usual mesh by the change that r²SCAN shows between the two. In HSE06, where we tested it, that leaves an error of about 2 meV per atom in an insulator, and up to 20 in a metal. Where both functionals give a crystal no moments and a gap of over 0.15 eV, and r²SCAN shows that the coarser mesh displaces its structure, that is corrected in the same way."}, "values": {"volume_Å3_per_atom": 16.45, "density_g_per_cm3": 4.63, "band_gap_eV": 5.81, "least_direct_gap_eV": 5.87, "magnetic_order": "none"}, "structure": {"cell": {"a": 8.819, "c": 5.498}, "sites": [["Ba", "4c", 0.1721, 0.6721, 0], ["Ti", "2a", 0, 0, 0.4364], ["Ge", "4c", 0.3676, 0.8676, 0.4738], ["O", "2a", 0, 0, 0.7411], ["O", "2b", 0.5, 0, 0.342], ["O", "4c", 0.371, 0.871, 0.7863], ["O", "8d", 0.0812, 0.1986, 0.3271]], "relaxed_in": "B3LYP", "starting_structure": "a measured one from the Crystallography Open Database", "before_relaxation": {"space_group": "Cmm2", "cell": {"a": 12.292, "b": 12.31, "c": 5.366}, "sites": [["Ba", "4d", 0.1723, 0, 0], ["Ba", "4e", 0, 0.3277, 0.0007], ["Ti", "4c", 0.25, 0.25, 0.5377], ["Ge", "4d", 0.3695, 0, 0.5037], ["Ge", "4e", 0, 0.1325, 0.5142], ["O", "2a", 0, 0, 0.6548], ["O", "2b", 0, 0.5, 0.6348], ["O", "4c", 0.25, 0.25, 0.2177], ["O", "4d", 0.3734, 0, 0.189], ["O", "4e", 0, 0.1246, 0.1925], ["O", "8f", 0.1143, 0.1914, 0.6548], ["O", "8f", 0.1922, 0.3924, 0.6368]]}}, "measured": ["Measured at an unlisted temperature, in space group Cmm2: a = 12.292 Å, b = 12.310 Å and c = 5.366 Å (Nippon Kagaku Kaishi, page 1557, 1981; COD 1535735). The relaxed volume is 5.3% larger. The relaxed crystal is more symmetric than the measured one: its cell's shape differs by strains of up to 0.7%, and its atoms are displaced by up to 0.12 Å."], "notes_on_the_results": {"notes": ["Relaxed Ba₂TiGe₂O₈: space group P4bm, 26 atoms in the primitive cell, 16.45 Å³ per atom, 4.63 g/cm³", "The crystal began in space group Cmm2 with 26 atoms in the primitive cell, and ended within 0.03 Å of this higher symmetry.", "Neighbours: Ba has 10 O (8 at 2.75 to 3.09 and 2 at 3.56 Å) and 1 Ge at 3.57 Å [3 more O at 4.21 to 4.30 Å]. Ti has 5 O (1 at 1.68 and 4 at 1.99 Å) [TiO₅ square pyramid]. Ge has 4 O (1 at 1.72, 2 at 1.75 and 1 at 1.80 Å) [GeO₄ tetrahedron, angles 101 to 118°]. O1 has 1 Ti at 1.68 Å and 4 Ba at 3.56 Å. O2 has 2 Ge at 1.80 Å (133° apart) and 2 Ba at 2.85 Å. O3 has 1 Ge at 1.72 Å and 3 Ba (1 at 2.75 and 2 at 2.93 Å). O4 has 1 Ge at 1.75 Å, 1 Ti at 1.99 Å (Ge–O–Ti 135°) and 2 Ba at 2.83 and 3.09 Å. The shortest Ge–Ge distance is 3.30 Å and Ti–Ge 3.45 Å.", "DFT ends in this structure both from the starting structure and from a learned potential's guess. Those two relaxations were in r²SCAN, from whose result B3LYP went on.", "Formation energy: −2.690 eV per atom, from bcc Ba (space group Im-3m), hcp Ti (space group P6_3/mmc), Ge (space group Fd-3m) and O₂ molecules.", "Magnetism: no moments.", "r²SCAN had relaxed the crystal to 15.84 Å³ per atom.", "The first relaxation, in r²SCAN, raised the starting structure's symmetry, so B3LYP began with the higher symmetry.", "Band gap (B3LYP): 5.81 eV, indirect, from a point near k = (0.25, 0.25, 0) to Γ. At their nearest, the two edges' k-points lie 0.25 Å⁻¹ apart. The least direct gap is 5.87 eV, at Γ. On this structure r²SCAN's gap is 4.40 eV, and its least direct gap is 4.45 eV. Here k is in the reciprocal axes of the conventional cell."]}, "run_times": {"this_calculation": ["r²SCAN single point, 3 runs (26 atoms): from 13 s (8 k-points) to 42 s (24 k-points, spin-polarised) on 4 vCPUs (Intel Xeon), summing to 96 s.", "r²SCAN single point (26 atoms, 90 k-points): 18 s on 16 vCPUs (Intel Xeon).", "r²SCAN relaxation, 2 runs (26 atoms): 20 s (24 k-points, 8 steps) and 25 s (90 k-points, 2 steps) on 16 vCPUs (Intel Xeon).", "r²SCAN relaxation (26 atoms, 16 k-points, 5 steps): 25 s on 4 vCPUs (Intel Xeon).", "B3LYP relaxation (26 atoms, 8 k-points, 7 steps): 1.9 min on 16 vCPUs (Intel Xeon).", "r²SCAN single point with band energies, 2 runs (26 atoms, 24 k-points): 24 s (bands at 34 k-points) and 37 s (bands at 47 k-points) on 16 vCPUs (Intel Xeon).", "B3LYP single point with band energies (26 atoms, 16 k-points, bands at 5 k-points): 91 s on 16 vCPUs (Intel Xeon).", "Together these used 96 vCPU-minutes."]}}